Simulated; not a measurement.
{"formula": "HfTi2C", "space_group": "Cmmm", "property": "relaxed structure and formation energy", "method": {"name": "r²SCAN", "program": "dft", "known_error": "On alloys and other crystals with few anions or none in our tests, it missed measured formation enthalpies by 0.05 eV per atom and volumes by 1.5% on average. Its competing phases and elements may have used one too. Put on one zero, their energies agreed within 0.13 meV per atom in nine of ten, but about one magnetic run in fifty ended in another state."}, "notes": ["A learned potential took the relaxation's first steps, and DFT finished it. No distortion of lower symmetry was looked for, except any that an order of spins or orbitals brings, so the crystal may be unstable against one.", "The values with spin–orbit coupling rest on a further run, with no atom moved. All the others leave it out.", "The hull is built from a list of measured and predicted phases of these elements, in the same method. Most of those were relaxed by a learned potential and then loosely by DFT, which in a few left the potential's cell as it was.", "In our tests the cohesive energies of 22 transition metals missed by 0.4 eV per atom on average, and a compound carries its elements' errors in proportion.", "The states at the Fermi level are averaged over about 0.1 eV.", "The formation energy is relative to hcp Hf, ω-Ti (lower in r²SCAN than its usual form) and graphite.", "Our list of phases has no other structure of this formula, so none was compared."], "values": {"formation_energy_eV_per_atom": -0.5, "energy_above_hull_meV_per_atom": 77, "cohesive_energy_eV_per_atom": 6.34, "band_gap_eV": 0.0, "states_at_fermi_level_per_eV_per_atom": 0.72, "unenhanced_sommerfeld_coefficient_mJ_per_K2_per_mol_of_atoms": 1.71, "density_g_per_cm3": 7.61, "volume_Å3_per_atom": 15.61, "magnetic_order": "none", "formation_energy_with_spin_orbit_eV_per_atom": -0.5, "band_gap_with_spin_orbit_eV": 0.0, "states_at_fermi_level_with_spin_orbit_per_eV_per_atom": 0.73, "dimensions_of_bonding": 3, "is_polar": false, "nearest_neighbours_Å": {"Ti–C": 2.09, "Hf–C": 2.31}, "neighbours": {"Hf": "2 C at 2.31 Å (180° apart), 2 Hf at 3.09 Å and 12 Ti (8 at 3.12 and 4 at 3.34 Å)", "Ti": "2 C at 2.09 Å (95° apart), 5 Ti (2 at 2.78, 1 at 2.82 and 2 at 3.09 Å) and 6 Hf (4 at 3.12 and 2 at 3.34 Å)", "C": "4 Ti at 2.09 Å and 2 Hf at 2.31 Å [CTi₄Hf₂ octahedron, angles 85 to 95°]"}, "lowest_mixture_of_other_formulas": [{"formula": "Ti3C2", "space_group": "Fddd", "share_of_atoms": 0.417, "formation_energy_eV_per_atom": -0.903, "structure_is_from": "Alexandria"}, {"formula": "HfTi2", "space_group": "P6/mmm", "share_of_atoms": 0.375, "formation_energy_eV_per_atom": -0.017, "structure_is_from": "OQMD"}, {"formula": "Hf3C2", "space_group": "Fddd", "share_of_atoms": 0.208, "formation_energy_eV_per_atom": -0.929, "structure_is_from": "Alexandria"}], "energy_above_that_mixture_meV_per_atom": 77}, "structure": {"cell": {"a": 4.618, "b": 8.758, "c": 3.089}, "sites": [["Hf", "2a", 0, 0, 0], ["Ti", "4j", 0, 0.3387, 0.5], ["C", "2b", 0.5, 0, 0]], "relaxed_in": "r²SCAN", "before_relaxation": {"source": "a calculated one from the Alexandria database", "space_group": "Cmmm", "cell": {"a": 4.623, "b": 8.767, "c": 3.1}, "sites": [["Hf", "2a", 0, 0, 0], ["Ti", "4j", 0, 0.3383, 0.5], ["C", "2b", 0.5, 0, 0]]}}, "notes_on_the_results": {"notes": ["No lower state came from starting with parallel or opposed spins."]}, "run_times": {"relaxation_and_ground_state": ["The learned potential PET-MAD, first guess at the structure, which DFT may not use (4 atoms): 8 s on 4 vCPUs (Intel Xeon).", "r²SCAN single point, 12 runs: from 4 s (4 atoms, 504 k-points, light settings) to 26 s (4 atoms, 504 k-points, spin-polarised, light settings) on 4 vCPUs, summing to 1.9 min.", "r²SCAN relaxation, 2 runs (4 atoms): 15 s (648 k-points, 7 steps) and 42 s (3,456 k-points, 5 steps) on 4 vCPUs (Intel Xeon).", "r²SCAN single point with band energies (4 atoms, 648 k-points, bands at 542 k-points): 33 s on 4 vCPUs (Intel Xeon).", "r²SCAN single point with density of states (4 atoms, 2,793 k-points): 53 s on 4 vCPUs (Intel Xeon).", "r²SCAN+SOC single point with density of states (4 atoms, 2,793 k-points): 23 s on 16 vCPUs (Intel Xeon).", "Together these used 24 vCPU-minutes."]}}